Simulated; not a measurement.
{"formula": "C5H12Br3Cu2N", "space_group": "P-1", "property": "band gap under pressure", "method": {"name": "r²SCAN+rVV10, from cells of slightly less and more volume with the shape and atoms relaxed, at 0 K", "program": "dft", "known_error": "In our tests of r²SCAN on nine mostly stiff crystals without moments, the gap's dE/d ln V was on average 1.0 eV from the measured one and its dE/dP 7 meV per GPa, though a soft crystal's error per GPa can be many times that."}, "notes": ["Its molecules, chains or layers are only weakly bound to one another, so the modulus, and any slope per GPa, is rough.", "The remaining notes are on the crystal's structure and ground state.", "r²SCAN binds monovalent Cu in halides too weakly against divalent Cu and the metal, by 0.3 to 0.5 eV for each Cu atom in our tests against measurement. So it makes the real CuCl, CuBr and CuI unstable, and halides with less Cu too stable.", "r²SCAN+rVV10 puts Cu's and Ag's filled d levels too high, so such a compound's gap is typically 0.6 to 1.1 eV too narrow, and can close."], "structure": {"cell": {"a": 6.245, "b": 8.168, "c": 10.488, "alpha": 74.66, "beta": 88.91, "gamma": 84.34}, "sites": [["N", "2i", 0.1877, 0.271, 0.2285], ["H", "2i", 0.0456, 0.1702, 0.5529], ["H", "2i", 0.0556, 0.8654, 0.6682], ["H", "2i", 0.0714, 0.647, 0.6685], ["H", "2i", 0.1035, 0.3075, 0.1405], ["H", "2i", 0.1971, 0.4508, 0.473], ["H", "2i", 0.2627, 0.071, 0.4819], ["H", "2i", 0.2292, 0.5249, 0.2173], ["H", "2i", 0.2762, 0.1575, 0.2279], ["H", "2i", 0.3887, 0.2983, 0.5711], ["H", "2i", 0.4387, 0.4164, 0.1462], ["H", "2i", 0.4353, 0.7541, 0.6307], ["H", "2i", 0.4481, 0.5346, 0.6404], ["Cu", "2i", -0.0287, 0.881, 0.1073], ["Cu", "2i", 0.4479, 0.1277, 0.9002], ["C", "2i", 0.0366, 0.2366, 0.3429], ["C", "2i", 0.1609, 0.1913, 0.472], ["C", "2i", 0.2999, 0.3323, 0.4778], ["C", "2i", 0.3327, 0.4058, 0.231], ["C", "2i", 0.4541, 0.3613, 0.3612], ["Br", "2i", 0.1962, 0.3739, 0.8962], ["Br", "2i", 0.2759, 0.8637, 0.9116], ["Br", "2i", 0.266, 0.8506, 0.2644]], "relaxed_in": "r²SCAN+rVV10", "starting_structure": "a measured one from the Crystallography Open Database"}, "values": {"gap_slope_with_pressure_meV_per_GPa": 97.0, "gap_slope_with_log_volume_eV": -1.45, "least_direct_gap_slope_with_log_volume_eV": -1.45, "hydrostatic_bulk_modulus_GPa": 14.9}, "ground_state": {"method": "r²SCAN+rVV10", "program": "dft", "energy_above_hull_meV_per_atom": 60, "band_gap_eV": 2.42, "magnetic_order": "none"}, "notes_on_the_results": {"notes": ["With 2% less and more volume (steps of 0.02 in ln V), and the shape and atoms relaxed, the pressure changes by +0.32 and −0.28 GPa, which is a bulk modulus of 14.9 GPa. Each 1% of volume changes a by 0.05%, b by 0.33% and c by 0.61%, and the angles too.", "The r²SCAN+rVV10 gap changes by +29 meV when squeezed and by −29 meV when stretched, so dE/d ln V is −1.45 eV and dE/dP is 97.0 meV per GPa.", "The gap stays direct, so the least direct gap has nearly the same slope."]}, "run_times": {"this_property": ["r²SCAN+rVV10 relaxation in a fixed cell, 11 runs (46 atoms, 72 k-points): from 23 s (1 step) to 72 s (8 steps) on 16 vCPUs (AMD EPYC), summing to 8.0 min.", "r²SCAN+rVV10 single point with band energies, 3 runs (46 atoms, 24 k-points, bands at 79 k-points): 20 to 23 s each on 16 vCPUs (AMD EPYC), summing to 64 s.", "Together these used 2.4 vCPU-hours."]}}